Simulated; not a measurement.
{"what": "One Xe atom of 6.8 eV hits bare Pt(111), at 45° from the normal, as an ion from a plasma would", "aimed_at": "point 22 of an evenly scattered sequence, travelling at 34° from the x axis", "series": "Other records change one of the energy, the projectile, the angle, the aim and the surface.", "method": "Born–Oppenheimer dynamics on r²SCAN forces from plane-wave PAW DFT in VASP, at a cutoff of 400 eV, with the PAW files Pt and Xe_GW, the Γ point, Gaussian smearing of 0.2 eV and no dipole correction. Our script moved the atoms by velocity Verlet, with a varying time step. The slab was relaxed in r²SCAN, to forces of 0.02 eV/Å, and starts at rest, with no thermal or zero-point motion. The Xe arrives as a neutral atom with 6.8 eV far from the surface, and stands for an ion that has been neutralised on its way in. The atoms at the slab's back are on weak springs, with friction and a mass of at least 16 daltons, so that they take up the shock as a deep solid would. Atoms over 5.5 Å to the side of the first contact have a weaker friction, which takes up what would have spread sideways, unless the projectile has touched them or they're off their sites. Spin-polarised states are tried as atoms come loose, but only for H and for those with two or more unpaired electrons when free, and not always for fast ones, which can be taken out from 1 Å beyond a bond's length. If a trial's state is lower, and the atom or group that gains the moment is loose, that gets the difference back as motion, having been pulled back by too high a state. Otherwise the difference is lost. Whatever comes clear of the slab is taken out of the cell, and its energy is corrected for the rest of its way by calculating it and the slab apart. The run ends 60 fs after the last atom had 1 eV or was on its way out, or at a limit of time or steps. It goes on for up to 510 fs after the hardest collision while a halogen, or a projectile heavier than He, is driven in and most of the energy is potential, since it may then rebound. If a bond has changed, an atom other than H is over 2 Å from its place, or the slab has gained or lost an atom, it's then relaxed with its back held, which is a sudden quench.", "surface": "The slab was cut from the bulk crystal, with 5 atomic layers. The lowest 2 are held at the bulk's places. For this impact it was repeated sideways, to 2.33 times the area. The cell is Pt₁₄₀, over 187 Å², and 9.0 Å thick. Here only 28 atoms count as its back, and the rest are free.", "known_errors": "This is one trajectory, and no yield or mean. The first collision changes smoothly with the aim and the energy, but what leaves and what damage stays can change wholly with a shift of a few tenths of an Å, as a real surface's vibrations would bring. The surface is undamaged, where one under a plasma is soon disordered. The electrons stay in their ground state, so an ion's neutralisation energy and any heating of the electrons are left out. The usual cells' sizes and frictions were tested with the learned potential NEP89 and a ZBL repulsion, on 780 impacts of Ar at 25 to 75 eV on 13 surfaces, against cells of about 800 to 1,500 atoms, which for the amorphous ones were wider but no deeper. The projectile's fate was the same in 97%, and the energy that it kept differed by a mean 0.4% of the impact's. Where either cell lost an atom off its top, both lost as many in about 70%. The counts of broken bonds differed by 28% of their mean. In r²SCAN this method passed our check against measured scattering and trapping of noble gases on Pt and W, which doesn't test damage or sputtering. For Xe of 4 to 14 eV on Pt(111), the 89 of 96 trajectories that left at the measured angles lost a mean 47% of their energy, against 53% measured at 800 K (Rettner, Barker and Bethune, Phys. Rev. Lett. 67, 2183 (1991), read off a later replot). Their mean error was 11% of the loss, and 34% of its larger changes, of which 94% had the right sign. That met the mark that we had set beforehand. Of He atoms of 8, 15 and 25 eV on W(100), in a narrower cell of 64 atoms with the c(2×2) reconstruction, 0 of 32, 4 of 32, 9 of 32 weren't reflected, which a thin slab and a short run overstate, against 1%, 6%, 20% measured (van Gorkum and Kornelsen, Radiat. Eff. 52, 25 (1980)). That met the mark that we had set beforehand.", "depths": "Depths count down from the host's top, which is the highest atom of its own elements in the slab at rest, outside any loose molecule, and are negative above that. Bonds are judged by distance.", "first_atoms_near_the_line_of_flight_in_r²SCAN": [{"atom": "Pt", "depth_Å": 0.0, "off_the_line_by_Å": 1.72, "bonded_to": "9 Pt", "its_shortest_bond_Å": 2.77, "Bader_charge_e": -0.05}, {"atom": "Pt", "depth_Å": 0.0, "off_the_line_by_Å": 1.99, "bonded_to": "9 Pt", "its_shortest_bond_Å": 2.77, "Bader_charge_e": -0.05}, {"atom": "Pt", "depth_Å": 0.0, "off_the_line_by_Å": 0.58, "bonded_to": "9 Pt", "its_shortest_bond_Å": 2.77, "Bader_charge_e": -0.05}, {"atom": "Pt", "depth_Å": 2.33, "off_the_line_by_Å": 0.57, "bonded_to": "12 Pt", "its_shortest_bond_Å": 2.77, "Bader_charge_e": 0.04}], "outcome_in_r²SCAN": "The Xe is reflected, and keeps 4.58 eV (67.4% of its energy). Nothing else leaves within 417 fs. No bond is left broken or new.", "the_trajectory_in_r²SCAN": {"fs": 417, "steps": 87, "the_projectile's_greatest_depth_Å": -1.95, "its_closest_approaches_Å": {"Pt": 2.23}, "what_came_clear": [{"what": "Xe", "through": "the top", "clear_after_fs": 357, "kinetic_energy_far_away_eV": 4.58, "degrees_from_the_normal": 60, "turned_by_degrees": 75, "cost_of_the_rest_of_its_way_when_taken_out_eV": 0.04}], "greatest_kinetic_energy_of_one_of_the_slab's_atoms_eV": {"Pt": {"in_the_trajectory": 0.96, "from_a_head-on_collision_of_two_free_atoms": 6.54}}, "where_the_energy_is_at_the_end_eV": {"the_motion_of_all_that_left": 4.58, "the_motion_of_all_that_stayed": 0.75, "potential_energy": 0.94, "taken_up_by_friction": 0.49, "lost_by_the_total's_error": 0.02}, "some_steps": {"columns": ["fs", "the projectile's depth, Å", "its kinetic energy, eV", "its nearest atom, Å", "the slab's kinetic energy, eV", "the potential energy, eV"], "rows": [[1.3, -4.31, 6.86, "Pt 4.45", 0.0, -0.06], [24.0, -3.8, 6.9, "Pt 4.07", 0.0, -0.1], [44.4, -3.33, 6.9, "Pt 3.56", 0.0, -0.11], [64.9, -2.87, 6.79, "Pt 3.01", 0.0, 0.0], [85.7, -2.42, 6.25, "Pt 2.51", 0.01, 0.51], [108.5, -2.05, 4.31, "Pt 2.23", 0.36, 2.13], [135.2, -1.96, 4.01, "Pt 2.57", 1.15, 1.61], [187.8, -2.33, 4.46, "Pt 2.67", 0.88, 1.42], [237.7, -2.97, 4.69, "Pt 3.37", 0.7, 1.32], [287.2, -3.65, 4.69, "Pt 3.95", 0.89, 1.08], [336.8, -4.32, 4.65, "Pt 4.47", 1.11, 0.79], [380.7, null, null, null, 0.98, 0.85]]}}, "the_hardest_collision": {"about": "The step with the greatest force on the projectile, before anything had left. Its potential energy counts from the slab at rest and the projectile far away, and is a single point in each method on r²SCAN's structures. ", "fs": 108.5, "depth_Å": -2.05, "nearest_atom": "Pt", "distance_Å": 2.23, "r²SCAN_force_eV_per_Å": 8.9, "the_projectile's_kinetic_energy_eV": 4.31, "potential_energy_eV": {"r²SCAN": 2.13, "r²SCAN+rVV10": 1.82, "PBEsol": 1.66, "RPBE": 2.87}, "the_methods'_spread": "1.21 eV, which is 18% of the impact's energy"}, "starting_structure": {"about": "36 atoms at and beneath the first contact, relaxed in r²SCAN. All places are in Cartesian Å, with x and y from the aim, and z from the host's top. The line of flight crosses x = y = 0 at z = 2.00.", "cell": [[14.422, 2.776, 0.0], [-9.615, 11.102, 0.0], [0.0, 0.0, 23.0]], "atoms": ["Pt -0.57 0.39 0.00", "Pt -0.57 -2.39 0.00", "Pt -2.97 -1.00 0.00", "Pt -2.97 1.78 0.00", "Pt 1.83 -3.78 0.00", "Pt 4.24 0.39 0.00", "Pt 1.83 4.55 0.00", "Pt 1.83 -1.00 0.00", "Pt 1.83 1.78 0.00", "Pt -0.57 3.16 0.00", "Pt -2.97 -3.78 0.00", "Pt -0.57 -5.16 0.00", "Pt -5.38 0.39 0.00", "Pt -5.38 -2.39 0.00", "Pt 4.24 -2.39 0.00", "Pt -2.97 4.55 0.00", "Pt -1.37 -1.00 -2.33", "Pt 1.03 0.39 -2.33", "Pt -1.37 1.78 -2.33", "Pt 1.04 -2.38 -2.33", "Pt -3.77 0.39 -2.33", "Pt -1.37 -3.77 -2.33", "Pt -3.77 -2.39 -2.33", "Pt 1.04 3.17 -2.33", "Pt 3.44 -1.00 -2.33", "Pt -3.77 3.17 -2.33", "Pt 3.44 1.78 -2.33", "Pt 1.03 -5.16 -2.33", "Pt -1.37 4.55 -2.33", "Pt -6.18 -1.00 -2.33", "Pt 3.44 -3.77 -2.33", "Pt 0.23 -0.99 -4.62", "Pt -2.17 0.39 -4.62", "Pt -2.17 -2.38 -4.62", "Pt 0.23 1.78 -4.62", "Pt 0.23 -3.77 -4.62"]}, "run_times": ["r²SCAN relaxation in VASP (140 atoms): 4,048 s on 32 vCPUs (AMD EPYC).", "single points of a free atom or molecule in VASP, in several spin states (r²SCAN) (1 atoms): 139 s on 16 vCPUs (AMD EPYC).", "a leg of a r²SCAN trajectory in VASP, 2 runs (141 atoms): 7,169 to 12,211 s each on 32 vCPUs (Intel Xeon).", "single points in VASP (r²SCAN, r²SCAN+rVV10, PBEsol, RPBE), 2 runs (140 to 141 atoms): 1,139 to 1,424 s each on 32 vCPUs (AMD EPYC, Intel Xeon).", "single points of a free atom or molecule in VASP, in several spin states (r²SCAN, r²SCAN+rVV10, PBEsol, RPBE) (1 atoms): 111 s on 16 vCPUs (AMD EPYC).", "r²SCAN single point in VASP, with Bader's charges by critic2 (140 atoms): 1,088 s on 32 vCPUs (Intel Xeon)."]}